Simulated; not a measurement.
{"formula": "Sc2Rh5GeSi2", "space_group": "P4/mbm", "property": "electric field gradients and quadrupole couplings", "method": {"name": "r²SCAN", "program": "dft", "known_error": "In our tests on 74 crystals, 83 quadrupole couplings of various elements lay typically 10% from the measured ones, and within 25% four times in five, though small ones can be far off."}, "notes": ["The gradients are for atoms at rest. Vzz is the tensor's principal value of largest size. A coupling is the size of eQVzz/h, for the isotope's tabulated quadrupole moment Q (Stone, IAEA, INDC(NDS)-0833, 2021). A site's number counts its element's sites in the structure's order."], "caution": "Some of these results are doubtful; see the notes after them.", "structure": {"cell": {"a": 9.345, "c": 3.431}, "sites": [["Sc", "4g", 0.1734, 0.6734, 0], ["Rh", "2c", 0, 0.5, 0.5], ["Rh", "8j", 0.0712, 0.2075, 0.5], ["Ge", "2a", 0, 0, 0], ["Si", "4g", 0.3747, 0.8747, 0]], "relaxed_in": "r²SCAN", "starting_structure": "a calculated one from the Alexandria database"}, "values": {"sites": {"Sc": {"Vzz_1e21_V_per_m2": 3.01, "asymmetry": 0.27, "Vzz_axis": "at right angles to c", "isotope": "45Sc", "quadrupole_coupling_size_MHz": 16.0, "highest_NQR_line_MHz": 3.41}, "Rh1": {"Vzz_1e21_V_per_m2": 2.46, "asymmetry": 0.38}, "Rh2": {"Vzz_1e21_V_per_m2": -4.77, "asymmetry": 0.75}, "Ge": {"Vzz_1e21_V_per_m2": null}, "Si": {"Vzz_1e21_V_per_m2": -2.02, "asymmetry": 0.07}}}, "ground_state": {"method": "r²SCAN", "program": "dft", "energy_above_hull_meV_per_atom": 74, "magnetic_order": "none"}, "notes_on_the_results": {"notes": ["In 10²¹ V/m², Vzz comes out as −0.07 (asymmetry 0.00) at Ge. That isn't given as a value, since it changes much with the k-points.", "At Rh1, Rh2 and Si, a coarser mesh of k-points may change the gradient by up to a quarter, or by 0.04 × 10²¹ V/m² where it is small."]}, "run_times": {"this_property": ["r²SCAN single point with electric field gradients, 2 runs (20 atoms): 8 s (288 k-points) and 25 s (600 k-points) on 16 vCPUs."]}}